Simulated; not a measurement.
{"formula": "Na2Li(NH2)3", "space_group": "P4_2/m", "property": "point defect", "of": {"defect": "Mg on Na's site", "site": ["Na", "2f", 0.5, 0.5, 0.25]}, "method": {"name": "HSE06 supercell at one k-point, with the atoms held where r²SCAN left them after a search in PBEsol, and corrected for its size", "program": "VASP 6.6.1, with our DFT code for the band gap and the permittivities, and pydefect 0.10.1 for the correction"}, "notes": ["Charges from +1 to −1 were calculated, in a supercell of 96 atoms whose images lie 8.8 Å apart. There, at one mean-value k-point, away from Γ, VASP relaxed twelve defect structures with PBEsol, and then, with r²SCAN, the best at each charge that the defect held. A relaxation stops, often at its first step in the second functional, once it is predicted to gain under 4 meV more in the first or 8 meV in the second, and that gain is counted. One that runs out of steps may have up to 50 meV left. The size correction (after Kumagai and Oba) uses a static permittivity of 14.7 to 16.1 by axis. Of three sites it is on the one that is lowest at a charge of +1, by 0.28 and 0.46 eV in PBEsol. Its other charges were started only there, and on another site its levels may differ.", "Only the nearest neighbours are listed, so longer bonds may be left out.", "The remaining notes are on the crystal's structure and ground state.", "The gap in r²SCAN is typically 20 to 30% too narrow, by our tests."], "caution": "Some of these results are doubtful; see the notes after them.", "structure": {"cell": {"a": 6.2, "c": 10.866}, "sites": [["Na", "2a", 0, 0, 0], ["Na", "2f", 0.5, 0.5, 0.25], ["Na", "4i", 0, 0.5, 0.1425], ["Li", "4j", 0.3578, 0.3473, 0], ["N", "4j", 0.2742, 0.6607, 0], ["N", "8k", 0.2015, 0.7236, 0.3389], ["H", "8k", 0.0557, 0.6554, 0.3586], ["H", "8k", 0.1652, 0.1627, 0.2266], ["H", "8k", 0.2432, 0.3082, 0.4263]], "relaxed_in": "r²SCAN", "starting_structure": "a calculated one from the Materials Project"}, "values": {"host_band_gap_eV": 3.99, "stable_charges": [1, 0], "transition_levels": [{"charges": "+1/0", "above_valence_band_eV": 3.96, "below_conduction_band_eV": 0.03, "kind": "shallow donor"}]}, "ground_state": {"method": "r²SCAN", "program": "our DFT code", "energy_above_hull_meV_per_atom": 0, "magnetic_order": "none"}, "notes_on_the_results": {"notes": ["VASP then ran HSE06 on two of the defect's structures and on the perfect cell, with the atoms held. Those are the states that were stable in r²SCAN or might become so, and the hybrid hasn't tested any other charge. The valence-band top is the perfect cell's highest level, moved by r²SCAN's step from its k-point to the true top, and the gap of 4.0 eV is HSE06's by our DFT code.", "As the Fermi level rises through the gap, the defect's charge goes from +1 to 0. (+1/0) is shallow: no deeper state of its electron was found, and a hydrogen-like model with a calculated band mass of 0.47 free-electron masses binds it by roughly 0.026 eV. No negative state was found to be stable in the gap.", "Counting from the valence-band top, the study from r²SCAN's energies, in the same gap, has (+1/0) shallow, about 0.026 eV from the conduction-band bottom by a hydrogen-like model.", "At a charge of +1, it has 4 N at 2.10 to 2.13 Å, 8 H at 2.67 to 2.87 Å and 4 Li at 3.04 Å, where Na had 4 N at 2.51 Å, 8 H at 2.76 to 2.96 Å and 4 Li at 3.01 Å.", "In HSE06 some of the charge is in a band at a charge of 0, so that state is left out.", "At a charge of −1 the extra electrons spread widely from each of the search's usual starting structures that settled in PBEsol, whose conduction band lies too low. So four distorted starting structures were relaxed again at a k-point where that band lies 0.78 eV higher. None gave a settled structure with those electrons localised in the gap. A DX centre isn't ruled out.", "These further numbers aren't settled. A state at a charge of 0 isn't counted, since some of the charge is in a band. If it is counted, then by HSE06's own states, at +1 and 0, (+1/0) lies 0.06 eV inside the conduction band. The energy of so spread an electron depends on the cell. At its one k-point, the perfect crystal's lowest empty level lies 0.55 eV above the conduction-band bottom, and the electron gains up to 0.16 eV by exchange with itself.", "A shallow level's depth isn't the hybrid's own, since the model takes its mass and permittivity from the study in r²SCAN. HSE06 often makes so wide a gap too narrow, by a few tenths of an eV or, in the widest, by over 2 eV, so levels may lie further from one edge or both than is given, and one just inside the true gap may be missed."], "on_the_method": {"known_error": "Twenty donors' levels were 0.13 eV from measured ones on average, but the eight deeper than 0.1 eV were 0.3 off and the worst 1.2."}}, "run_times": {"this_property": ["Our DFT code, r²SCAN single point (48 atoms, 36 k-points): 14 s on 4 vCPUs (Intel Xeon).", "Our DFT code, HSE06 single point with band energies (48 atoms, 18 k-points, bands at 1 k-point): 89 s on 16 vCPUs (Intel Xeon).", "Our DFT code, r²SCAN single point with band energies (48 atoms, 75 k-points, bands at 4 k-points): 7 s on 16 vCPUs (Intel Xeon).", "Our DFT code, r²SCAN DFPT Γ-point phonons, permittivity and Born charges with their ground state (48 atoms, 36 k-points, further k-points of its own for the field's response): 76 s on 16 vCPUs (AMD EPYC).", "pydefect, finite-size charge corrections, 12 runs: 2 s each on 4 vCPUs, summing to 24 s.", "Its runs, timed or not, include those on the perfect crystal, and the semilocal search for the defect's structures."]}}